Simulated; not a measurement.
{"material": "amorphous SiO₂/largely crystalline HfO₂ with an oxide layer of B", "family": "dipole layers between amorphous silica and largely crystalline hafnia", "design": {"dopant": "B", "codopant": null, "share": 50}, "added_cations_1e14_per_cm2": {"B": 7.26}, "method": "Learned potentials made this structure. NEP89 quenched the two films, and PET-MAD relaxed them, and then, with every mass set to 25 u, melted the middle of the stack at 5000 K, held it at 3200 K for 4.5 ps, cooled it to 1400 K in 9 ps and then to 100 K, and relaxed it. r²SCAN at 500 eV (PAW, Γ point, dipole correction) then relaxed it for up to 12 steps, towards 0.12 eV/Å. Atoms tagged 0 stayed where the potentials put them, and those tagged 2 moved as one body. A threshold shift is the vacuum step of a blank, which is the same stack with a layer of HfO₂, less this stack's.", "check_against_measurements": "This method missed its check: for six elements, differences between mean shifts were 0.32 V off, where 0.25 was allowed and predicting no change gives 0.44. That supports a large change's direction, and not its size. The other quantities are unchecked. No measured shift was compared for B.", "limits": "There is no silicon channel, gate metal or fixed charge, and the layer was put at the interface by hand. The potentials have no explicit long-range electrostatics. PET-MAD's energies favour large dipoles more than r²SCAN's do, so it probably exaggerates differences between layers. The slab's free faces can set its gap.", "note": "This is one small glass. Its step scatters by about 0.8 V from glass to glass, so only the mean of many is a prediction. A state's shares are as the DFT code divides it among the atoms, and another division would give other shares.", "caution": "Some of these results are doubtful; see the notes after them.", "zero_of_the_shifts": "The blank only adds HfO₂ to HfO₂, which should shift nothing, yet its vacuum step lies 0.26 ± 0.05 V from that of the stack with no layer, for an unknown cause. So the zero of these shifts is unsure by about that much, and those from the blank were mostly more negative than the measured ones. This layer's mean shift is negative from the blank and positive from the stack with no layer, so the calculation doesn't show which way it moves a threshold.", "threshold_shift_of_all_cells_V": {"mean": -0.07, "standard_error": 0.08, "cells": 127, "mean_from_the_stack_with_no_layer": 0.189}, "r2SCAN": {"vacuum_step_hafnia_less_silica_eV": -2.321, "slab_gap_eV": 3.101, "highest_filled_state_shares": {"O": 0.94, "Si": 0.03, "Hf": 0.0, "B": 0.02}, "lowest_empty_state_shares": {"O": 0.37, "Si": 0.0, "Hf": 0.63, "B": 0.0}, "threshold_shift_V": 1.867, "largest_force_left_eV_per_angstrom": 0.084, "dopants": {"B": {"effective_coordination_number": 3.13, "oxygen_bond_angstrom": 1.39, "share_of_its_oxygens_on_Si": 0.4, "share_of_its_oxygens_on_Hf": 0.5}}, "Si_O_Si_bridges": 42, "oxygens_on_one_Si": 13, "O_O_bonds": 0}, "structure_from_the_learned_potentials": {"cell_angstrom": [10.5, 10.5, 29.0], "elements": "O O Si Si Si O O O Si O O Si O O Si O Si O Si Si O O O O O Si O Si O O O O Si O Si Si O O Si O O O O Si O O O O O O Si O O Si O O O O O O Si O Si O Si Si O O O Si Si O O O O O O O Hf O O Hf O Hf O Hf Hf O Hf O Hf Hf O O Hf O O O Hf O O O O O O Hf O O Hf O O Hf O O Hf O Hf O Hf O Hf Hf Hf O Hf O Hf O O O Hf O O O O O O O O O Hf O O Hf B O O B O O B B O O O B O B O O O B B O", "tags": "11100011100110011011101000011110000000100010011110101111001111101011100022111121112122111221121122212221122111211111211112212211121212112211111211111111111111111111", "positions_angstrom": [[5.276, 8.787, 10.791], [10.122, 0.743, 10.611], [9.988, 6.358, 10.169], [5.177, 0.056, 6.974], [10.236, 8.836, 7.359], [8.065, 0.122, 8.673], [9.242, 2.25, 14.058], [3.589, 0.176, 10.233], [5.784, 4.22, 14.72], [1.141, 4.42, 7.753], [4.697, 5.555, 5.793], [0.733, 1.429, 11.593], [10.006, 7.993, 16.426], [2.021, 5.082, 5.388], [1.091, 3.98, 6.187], [3.588, 7.104, 15.91], [5.745, 8.207, 12.3], [6.965, 6.523, 6.936], [9.205, 10.184, 9.772], [4.566, 4.077, 9.347], [0.935, 6.342, 9.408], [5.476, 10.496, 8.536], [8.614, 6.775, 9.348], [4.266, 1.364, 6.574], [8.49, 2.088, 6.944], [3.159, 6.142, 5.919], [2.283, 10.496, 5.603], [5.15, 10.241, 10.113], [9.762, 4.864, 10.762], [1.886, 2.001, 10.617], [5.182, 6.614, 11.911], [9.384, 10.019, 6.563], [2.674, 8.983, 6.117], [4.204, 9.258, 6.694], [2.622, 1.268, 6.587], [8.585, 3.684, 6.6], [8.774, 4.814, 7.78], [2.877, 6.382, 7.506], [2.929, 1.457, 9.524], [6.706, 0.15, 6.367], [2.934, 7.616, 5.235], [1.292, 8.655, 6.948], [2.492, 9.327, 14.571], [8.154, 0.487, 7.094], [1.854, 2.555, 6.008], [8.357, 9.394, 10.869], [3.179, 4.895, 9.539], [0.961, 3.325, 17.982], [5.283, 4.184, 10.756], [9.471, 7.399, 7.167], [5.967, 5.235, 11.778], [7.084, 4.106, 6.009], [7.498, 5.233, 11.234], [1.45, 0.12, 14.425], [6.103, 0.782, 10.928], [7.309, 7.609, 12.388], [10.009, 3.853, 5.754], [5.543, 4.683, 8.156], [4.778, 8.221, 13.752], [9.908, 7.352, 11.458], [8.703, 8.304, 12.013], [3.46, 4.75, 17.437], [3.883, 8.585, 14.996], [2.164, 1.002, 8.146], [3.232, 5.45, 15.914], [2.068, 5.464, 8.569], [1.281, 0.506, 12.84], [4.059, 2.556, 9.103], [6.011, 4.45, 13.186], [8.352, 6.4, 7.799], [6.032, 5.204, 6.683], [10.206, 9.215, 8.94], [9.376, 3.272, 22.121], [1.87, 10.133, 21.502], [8.347, 9.769, 17.249], [4.375, 6.523, 18.697], [1.726, 7.005, 17.85], [9.8, 6.226, 18.391], [3.313, 8.533, 21.95], [2.681, 10.29, 18.087], [8.513, 2.91, 17.451], [7.519, 4.592, 17.72], [9.954, 8.617, 23.765], [5.885, 3.71, 20.902], [1.901, 1.538, 23.427], [3.082, 1.497, 21.764], [1.224, 10.091, 19.578], [5.052, 5.698, 21.002], [8.754, 8.122, 18.326], [4.13, 3.315, 21.916], [8.687, 1.354, 21.916], [3.434, 8.189, 17.922], [10.432, 8.515, 19.434], [6.811, 4.689, 22.661], [5.96, 10.408, 20.859], [4.455, 4.016, 19.246], [9.767, 6.967, 21.88], [7.213, 7.68, 23.692], [5.938, 6.553, 22.74], [3.84, 2.268, 17.575], [9.881, 10.108, 21.625], [1.505, 3.489, 21.627], [1.982, 8.585, 23.58], [6.754, 1.987, 21.465], [7.743, 7.483, 15.209], [0.627, 6.859, 23.34], [1.724, 6.749, 21.642], [9.307, 1.795, 19.986], [6.042, 7.269, 19.747], [2.54, 5.31, 19.779], [1.893, 4.964, 23.65], [1.828, 1.654, 17.29], [6.653, 5.336, 15.589], [5.098, 9.059, 18.968], [8.892, 9.246, 15.205], [6.3, 1.069, 16.723], [8.72, 5.177, 21.882], [4.22, 4.541, 15.037], [0.379, 3.121, 19.848], [0.161, 0.639, 18.094], [0.876, 6.654, 19.724], [3.024, 5.11, 21.941], [0.513, 3.321, 23.321], [4.477, 1.111, 19.995], [8.383, 8.476, 22.287], [9.896, 1.356, 23.609], [0.208, 6.208, 16.597], [10.276, 4.972, 20.411], [6.326, 9.831, 12.832], [7.38, 10.27, 22.285], [8.51, 1.105, 18.162], [9.917, 5.147, 23.662], [0.062, 10.288, 15.161], [5.397, 8.325, 21.503], [7.426, 6.746, 21.275], [2.593, 8.379, 19.912], [3.942, 6.7, 23.002], [4.308, 10.457, 22.188], [1.776, 1.591, 20.03], [7.221, 6.741, 18.182], [4.929, 0.502, 18.059], [7.63, 8.791, 19.948], [7.412, 4.413, 19.767], [0.688, 10.206, 23.215], [9.617, 3.107, 13.036], [4.392, 9.338, 16.393], [7.652, 1.319, 12.564], [4.498, 3.544, 17.854], [0.138, 2.785, 12.234], [6.774, 0.72, 19.118], [8.695, 4.765, 11.607], [6.686, 1.525, 15.536], [6.273, 2.672, 14.935], [8.857, 4.212, 12.862], [1.684, 5.35, 15.531], [6.665, 0.412, 12.116], [9.278, 9.033, 13.317], [7.772, 6.199, 15.493], [2.018, 1.349, 15.374], [8.849, 5.488, 16.059], [5.785, 3.74, 17.376], [8.201, 1.445, 13.772], [3.662, 5.232, 18.886], [7.686, 0.739, 14.903]]}, "structure_after_r2SCAN": {"cell_angstrom": [10.5, 10.5, 29.0], "elements": "O O Si Si Si O O O Si O O Si O O Si O Si O Si Si O O O O O Si O Si O O O O Si O Si Si O O Si O O O O Si O O O O O O Si O O Si O O O O O O Si O Si O Si Si O O O Si Si O O O O O O O Hf O O Hf O Hf O Hf Hf O Hf O Hf Hf O O Hf O O O Hf O O O O O O Hf O O Hf O O Hf O O Hf O Hf O Hf O Hf Hf Hf O Hf O Hf O O O Hf O O O O O O O O O Hf O O Hf B O O B O O B B O O O B O B O O O B B O", "tags": "11100011100110011011101000011110000000100010011110101111001111101011100022111121112122111221121122212221122111211111211112212211121212112211111211111111111111111111", "positions_angstrom": [[5.271, 8.757, 10.783], [10.095, 0.734, 10.614], [9.991, 6.325, 10.165], [5.177, 0.056, 6.974], [10.236, 8.836, 7.359], [8.065, 0.122, 8.673], [9.224, 2.203, 14.075], [3.584, 0.147, 10.226], [5.709, 4.109, 14.677], [1.141, 4.42, 7.753], [4.697, 5.555, 5.793], [0.722, 1.379, 11.592], [9.921, 7.842, 16.37], [2.021, 5.082, 5.388], [1.091, 3.98, 6.187], [3.524, 6.961, 15.855], [5.735, 8.153, 12.282], [6.965, 6.523, 6.936], [9.197, 10.173, 9.765], [4.562, 4.058, 9.326], [0.936, 6.331, 9.414], [5.476, 10.496, 8.536], [8.614, 6.752, 9.357], [4.266, 1.364, 6.574], [8.49, 2.088, 6.944], [3.159, 6.142, 5.919], [2.283, 10.496, 5.603], [5.139, 10.213, 10.102], [9.776, 4.835, 10.777], [1.89, 1.954, 10.642], [5.188, 6.561, 11.887], [9.384, 10.019, 6.563], [2.674, 8.983, 6.117], [4.204, 9.258, 6.694], [2.622, 1.268, 6.587], [8.585, 3.684, 6.6], [8.774, 4.814, 7.78], [2.877, 6.382, 7.506], [2.926, 1.437, 9.526], [6.706, 0.15, 6.367], [2.934, 7.616, 5.235], [1.292, 8.655, 6.948], [2.423, 9.192, 14.537], [8.154, 0.487, 7.094], [1.854, 2.555, 6.008], [8.352, 9.366, 10.856], [3.173, 4.868, 9.532], [0.87, 3.165, 17.944], [5.286, 4.137, 10.734], [9.471, 7.399, 7.167], [5.966, 5.178, 11.754], [7.084, 4.106, 6.009], [7.505, 5.182, 11.246], [1.389, -0.009, 14.396], [6.083, 0.735, 10.953], [7.301, 7.569, 12.367], [10.009, 3.853, 5.754], [5.543, 4.683, 8.156], [4.755, 8.151, 13.732], [9.905, 7.312, 11.459], [8.692, 8.262, 11.982], [3.362, 4.598, 17.372], [3.818, 8.458, 14.956], [2.164, 1.002, 8.146], [3.146, 5.309, 15.848], [2.068, 5.464, 8.569], [1.224, 0.403, 12.824], [4.053, 2.534, 9.104], [5.982, 4.388, 13.164], [8.352, 6.4, 7.799], [6.032, 5.204, 6.683], [10.206, 9.215, 8.94], [9.246, 3.089, 22.068], [1.74, 9.95, 21.45], [8.245, 9.608, 17.226], [4.262, 6.356, 18.65], [1.627, 6.852, 17.786], [9.709, 6.053, 18.321], [3.183, 8.35, 21.898], [2.559, 10.131, 18.045], [8.423, 2.765, 17.436], [7.412, 4.44, 17.674], [9.825, 8.433, 23.713], [5.757, 3.521, 20.854], [1.771, 1.355, 23.374], [2.952, 1.313, 21.712], [1.1, 9.915, 19.522], [4.926, 5.516, 20.957], [8.647, 7.946, 18.27], [4.0, 3.132, 21.864], [8.558, 1.17, 21.864], [3.328, 8.029, 17.874], [10.314, 8.338, 19.391], [6.682, 4.506, 22.609], [5.829, 10.235, 20.81], [4.33, 3.852, 19.194], [9.637, 6.783, 21.827], [7.084, 7.496, 23.639], [5.808, 6.37, 22.688], [3.729, 2.104, 17.531], [9.751, 9.925, 21.573], [1.376, 3.305, 21.575], [1.852, 8.401, 23.528], [6.625, 1.803, 21.435], [7.644, 7.374, 15.212], [0.497, 6.676, 23.288], [1.594, 6.565, 21.589], [9.164, 1.611, 19.943], [5.921, 7.096, 19.699], [2.428, 5.145, 19.716], [1.764, 4.78, 23.597], [1.708, 1.488, 17.234], [6.535, 5.225, 15.591], [4.981, 8.892, 18.929], [8.827, 9.134, 15.179], [6.185, 0.925, 16.661], [8.591, 4.993, 21.829], [4.137, 4.396, 14.982], [0.249, 2.936, 19.79], [0.04, 0.491, 18.067], [0.767, 6.475, 19.652], [2.894, 4.926, 21.889], [0.383, 3.138, 23.269], [4.352, 0.954, 19.955], [8.254, 8.293, 22.234], [9.767, 1.173, 23.556], [0.11, 6.055, 16.514], [10.158, 4.791, 20.362], [6.313, 9.772, 12.852], [7.25, 10.086, 22.232], [8.385, 0.946, 18.114], [9.787, 4.964, 23.609], [0.021, 10.172, 15.189], [5.268, 8.141, 21.451], [7.296, 6.575, 21.234], [2.477, 8.207, 19.863], [3.813, 6.516, 22.95], [4.179, 10.274, 22.136], [1.634, 1.411, 20.0], [7.119, 6.562, 18.16], [4.823, 0.341, 17.996], [7.515, 8.612, 19.901], [7.29, 4.237, 19.738], [0.559, 10.023, 23.162], [9.617, 3.057, 13.051], [4.301, 9.199, 16.373], [7.645, 1.252, 12.582], [4.392, 3.37, 17.807], [0.148, 2.729, 12.269], [6.644, 0.553, 19.068], [8.706, 4.722, 11.616], [6.625, 1.425, 15.507], [6.214, 2.571, 14.906], [8.867, 4.172, 12.88], [1.603, 5.225, 15.454], [6.65, 0.356, 12.133], [9.255, 8.965, 13.311], [7.664, 6.081, 15.476], [1.986, 1.22, 15.33], [8.737, 5.351, 16.023], [5.686, 3.568, 17.351], [8.192, 1.387, 13.789], [3.552, 5.067, 18.824], [7.679, 0.681, 14.918]]}, "notes_on_the_results": {"known_limit": "The melt's height was fixed by an assumed volume for each oxide, mostly near its crystal's, so the added thickness largely repeats that input, and says little about which volumes suit a glass. Also, the blank's own HfO₂ opens about two Si–O–Si bridges a cell, and leaves about four more oxygens on one Si, so a gain in bridges against the blank needn't mean that a layer makes any. "}, "run_times": ["melt and quench of 2 cells with the learned potential PET-MAD, 64 runs (164 atoms): 2,351 to 4,803 s each on 4 vCPUs (AMD EPYC, Intel Xeon).", "r²SCAN relaxation, 128 runs (164 atoms): 96 to 655 s each on 16 vCPUs (AMD EPYC, Intel Xeon).", "HSE06 single point, 4 runs (164 atoms): 414 to 902 s each on 16 vCPUs (AMD EPYC, Intel Xeon)."]}